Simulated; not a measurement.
{"formula": "CdBr2", "space_group": "R-3m", "property": "spin–orbit splittings at the band edges", "method": {"name": "r²SCAN with spin–orbit coupling", "program": "dft", "known_error": "In our tests on 11 semiconductors with no atom heavier than tellurium, r²SCAN's split-off energies were typically 5% under the measured ones (in Carrier and Wei, arXiv:cond-mat/0403409), while its gaps are usually too narrow, and its spin splittings have had only one test against measurement (Sakano et al., arXiv:1205.3005)."}, "notes": ["The bands, and so the gap, were made self-consistent with spin–orbit coupling, with no atom moved.", "The crystal has an inversion, which with time reversal keeps every level twofold, so no band's spins are split.", "The remaining notes are on the crystal's structure and ground state.", "The gap of a halide in r²SCAN+rVV10 is typically 25 to 35% too narrow, by our tests."], "values": {"r²SCAN_gap_without_the_coupling_eV": 3.5, "r²SCAN_gap_with_the_coupling_eV": 3.35, "valence_top_at": "Γ", "conduction_bottom_at": "Γ", "valence_spin_splitting_meV": 0, "valence_spin_splitting_coefficient_α_eV_Å": 0, "conduction_spin_splitting_meV": 0, "conduction_spin_splitting_coefficient_α_eV_Å": 0}, "structure": {"cell": {"a": 3.98, "c": 37.706}, "sites": [["Cd", "3a", 0, 0, 0], ["Cd", "3b", 0, 0, 0.5], ["Br", "6c", 0, 0, 0.1251], ["Br", "6c", 0, 0, 0.2918]], "relaxed_in": "r²SCAN+rVV10", "starting_structure": "a calculated one from the Open Quantum Materials Database"}, "ground_state": {"method": "r²SCAN+rVV10", "program": "dft", "energy_above_hull_meV_per_atom": 0, "magnetic_order": "none"}, "notes_on_the_results": {"notes": ["Without the coupling, neither edge is a threefold level that lies clear of the other bands, so no split-off energy is given."]}, "run_times": {"this_property": ["r²SCAN single point, 2 runs (6 atoms): 5 s (64 k-points) and 6 s (256 k-points) on 4 vCPUs (AMD EPYC).", "r²SCAN single point with band energies, 3 runs (6 atoms, 64 k-points): from 6 s (bands at 11 k-points) to 7 s (bands at 31 k-points) on 4 vCPUs (AMD EPYC), summing to 20 s.", "r²SCAN+SOC single point with band energies (6 atoms, 64 k-points, with a search for the band edges over many further k-points): 6 s on 16 vCPUs (AMD EPYC).", "Together these used 3.7 vCPU-minutes."]}}